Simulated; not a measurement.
{"formula": "Al2TiCl8", "space_group": "P2_1/c", "property": "Bader charges", "method": {"name": "r²SCAN+U+rVV10 (U = 1.4 eV on Ti), with Bader's analysis of the density", "program": "our DFT code", "known_error": "In our tests on over 100 crystals, our DFT code's and VASP's mean charges of an element differed by 0.01 e in the median, and by about 0.3 e at most, in perchlorates, where our DFT code's match a calculation with all the electrons."}, "notes": ["A Bader charge is not an oxidation state: in a salt it's usually smaller, and in an alloy it also counts how the atoms share the space.", "Our own script averages the atoms' charges, and gives any maximum of the density on a bond between two like atoms of a non-metal or metalloid to those atoms.", "The remaining notes are on the crystal's structure and ground state.", "In our tests on five chlorides and bromides, the gap in r²SCAN with a U was up to 1.5 eV too narrow.", "r²SCAN+U+rVV10 can choose the wrong magnetic order, or give one to a crystal that really has none."], "structure": {"cell": {"a": 5.976, "b": 7.565, "c": 12.585, "beta": 93.39}, "sites": [["Al", "4e", 0.3885, 0.2416, 0.4094], ["Ti", "2a", 0, 0, 0], ["Cl", "4e", 0.2433, 0.0193, 0.839], ["Cl", "4e", 0.2682, 0.2421, 0.0691], ["Cl", "4e", 0.2479, 0.7492, 0.5861], ["Cl", "4e", 0.2735, 0.0113, 0.3315]], "relaxed_in": "r²SCAN+U+rVV10 (U = 1.4 eV on Ti)", "starting_structure": "a calculated one from the Materials Project"}, "values": {"mean_charges_e": {"Al": 2.45, "Ti": 1.55, "Cl": -0.81}, "mean_basin_volumes_Å3": {"Al": 4.6, "Ti": 12.2, "Cl": 32.6}}, "ground_state": {"method": "r²SCAN+U+rVV10", "program": "our DFT code", "energy_above_hull_meV_per_atom": 21, "magnetic_order": "antiferromagnetic"}, "run_times": {"this_property": ["Our DFT code, r²SCAN+U+rVV10 single point with Bader charges (44 atoms, 48 k-points, spin-polarised): 2.2 min on 16 vCPUs (AMD EPYC)."]}}